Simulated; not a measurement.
{"formula": "CsKNaAs", "space_group": "P-3m1", "property": "Bader charges", "method": {"name": "r²SCAN+rVV10, with Bader's analysis of the density", "program": "our DFT code", "known_error": "In our tests on over 100 crystals, our DFT code's and VASP's mean charges of an element differed by 0.01 e in the median, and by about 0.3 e at most, in perchlorates, where our DFT code's match a calculation with all the electrons."}, "notes": ["A Bader charge is not an oxidation state: in a salt it's usually smaller, and in an alloy it also counts how the atoms share the space.", "Our own script averages the atoms' charges, and gives any maximum of the density on a bond between two like atoms of a non-metal or metalloid to those atoms."], "caution": "The crystal's structure or ground state is in some doubt; see the notes after the results.", "structure": {"cell": {"a": 5.352, "c": 11.432}, "sites": [["Cs", "2d", "1/3", "2/3", 0.0994], ["K", "2d", "1/3", "2/3", 0.4212], ["Na", "2c", 0, 0, 0.2818], ["As", "2d", "1/3", "2/3", 0.7255]], "relaxed_in": "r²SCAN+rVV10", "starting_structure": "a calculated one from the Open Quantum Materials Database"}, "values": {"mean_charges_e": {"Cs": 0.6, "K": 0.7, "Na": 0.75, "As": -2.05}, "mean_basin_volumes_Å3": {"Cs": 42.4, "K": 24.6, "Na": 13.4, "As": 60.4}}, "ground_state": {"method": "r²SCAN+rVV10", "program": "our DFT code", "energy_above_hull_meV_per_atom": 0, "magnetic_order": "none"}, "notes_on_the_results": {"notes": ["The remaining notes are on the crystal's structure and ground state.", "At its size, the gap in r²SCAN+rVV10 is typically 20 to 40% too narrow, by our tests, and can be under half the real one."]}, "run_times": {"this_property": ["Our DFT code, r²SCAN+rVV10 single point with Bader charges (8 atoms, 196 k-points): 31 s on 4 vCPUs (Intel Xeon)."]}}